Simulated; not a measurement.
{"formula": "Mg2Zr3NiIr2Al", "space_group": "Amm2", "property": "relaxed structure and formation energy", "method": {"name": "r²SCAN", "program": "dft", "known_error": "On alloys and other crystals with few anions or none in our tests, it missed measured formation enthalpies by 0.05 eV per atom and volumes by 1.5% on average. Its competing phases and elements may have used any of our builds. Put on one zero, their energies agreed within 0.13 meV per atom in nine of ten, but about one magnetic run in fifty ended in another state."}, "notes": ["A learned potential took the relaxation's first steps, and DFT finished it. No distortion of lower symmetry was looked for, except any that an order of spins or orbitals brings, so the crystal may be unstable against one.", "The values with spin–orbit coupling rest on a further run, with no atom moved. All the others leave it out.", "The hull is built from a list of measured and predicted phases of these elements, in the same method. Most of those were relaxed by a learned potential and then loosely by DFT, which in a few left the potential's cell as it was.", "In our tests the cohesive energies of 22 transition metals missed by 0.4 eV per atom on average, and a compound carries its elements' errors in proportion.", "The states at the Fermi level are averaged over about 0.1 eV.", "A label such as Zr1 counts that element's sites, in the structure's order.", "The formation energy is relative to hcp Mg, ω-Zr (lower in r²SCAN than its usual form), ferromagnetic fcc Ni, fcc Ir and fcc Al.", "Our list of phases has no other structure of this formula, so none was compared."], "structure": {"cell": {"a": 3.464, "b": 12.599, "c": 7.294}, "sites": [["Mg", "4d", 0, 0.1208, 0], ["Zr", "2b", 0.5, 0, 0.303], ["Zr", "4e", 0.5, 0.2013, 0.6684], ["Ni", "2b", 0.5, 0, 0.8458], ["Ir", "4d", 0, 0.1651, 0.379], ["Al", "2a", 0, 0, 0.6268]], "relaxed_in": "r²SCAN", "before_relaxation": {"source": "a calculated one from the Open Quantum Materials Database", "space_group": "Amm2", "cell": {"a": 3.508, "b": 12.63, "c": 7.298}, "sites": [["Mg", "4d", 0, 0.1218, 0], ["Zr", "2b", 0.5, 0, 0.3005], ["Zr", "4e", 0.5, 0.2005, 0.6673], ["Ni", "2b", 0.5, 0, 0.8487], ["Ir", "4d", 0, 0.165, 0.3781], ["Al", "2a", 0, 0, 0.6262]]}}, "values": {"formation_energy_eV_per_atom": -0.643, "energy_above_hull_meV_per_atom": 39, "cohesive_energy_eV_per_atom": 5.42, "band_gap_eV": 0.0, "states_at_fermi_level_per_eV_per_atom": 0.69, "unenhanced_sommerfeld_coefficient_mJ_per_K2_per_mol_of_atoms": 1.62, "density_g_per_cm3": 8.27, "volume_Å3_per_atom": 17.69, "magnetic_order": "none", "formation_energy_with_spin_orbit_eV_per_atom": -0.644, "band_gap_with_spin_orbit_eV": 0.0, "states_at_fermi_level_with_spin_orbit_per_eV_per_atom": 0.66, "dimensions_of_bonding": 3, "is_polar": true, "nearest_neighbours_Å": {"Ni–Al": 2.36, "Mg–Ni": 2.57, "Ir–Al": 2.76, "Zr–Ir": 2.76}, "neighbours": {"Mg": "2 Ni at 2.57 Å, 2 Ir at 2.82 and 2.84 Å, 1 Mg at 3.04 Å, 6 Zr (2 at 3.09, 2 at 3.14 and 2 at 3.19 Å) and 1 Al at 3.12 Å", "Zr1": "4 Ir at 2.76 Å, 2 Al at 2.93 Å, 4 Mg at 3.19 Å, 1 Ni at 3.34 Å and 2 Zr at 3.46 Å", "Zr2": "4 Ir (2 at 2.77 and 2 at 2.86 Å), 1 Ni at 2.85 Å, 2 Al at 3.09 Å, 4 Mg (2 at 3.09 and 2 at 3.14 Å) and 2 Zr at 3.46 Å", "Ni": "2 Al at 2.36 Å, 4 Mg at 2.57 Å and 3 Zr (2 at 2.85 and 1 at 3.34 Å)", "Ir": "1 Al at 2.76 Å, 6 Zr (2 at 2.76, 2 at 2.77 and 2 at 2.86 Å) and 2 Mg at 2.82 and 2.84 Å", "Al": "2 Ni at 2.36 Å (95° apart), 2 Ir at 2.76 Å and 6 Zr (2 at 2.93 and 4 at 3.09 Å)"}, "shortest_distances_of_other_pairs_Å": {"Ni–Ni": 3.46, "Ir–Ir": 3.46, "Al–Al": 3.46}, "lowest_mixture_of_other_formulas": [{"formula": "MgZrIr", "space_group": "Pnma", "share_of_atoms": 0.667, "formation_energy_eV_per_atom": -0.685, "structure_is_by_analogy": true}, {"formula": "ZrNiAl", "space_group": "P-62m", "share_of_atoms": 0.333, "formation_energy_eV_per_atom": -0.677, "structure_is_from": "the Materials Project"}], "energy_above_that_mixture_meV_per_atom": 39}, "notes_on_the_results": {"notes": ["No lower state came from starting with parallel or opposed spins."]}, "run_times": {"relaxation_and_ground_state": ["The learned potential PET-OMat, first guess at the structure, which DFT may not use (9 atoms): 7 s on 4 vCPUs (Intel Xeon).", "r²SCAN single point, 9 runs (9 atoms): from 12 s (250 k-points, light settings) to 34 s (576 k-points) on 4 vCPUs (AMD EPYC), summing to 3.2 min.", "r²SCAN single point, 5 runs (spin-polarised, light settings): from 13 s (18 atoms, 5×5×5 k-mesh) to 20 s (18 atoms, 112 k-points) on 16 vCPUs (AMD EPYC), summing to 82 s.", "r²SCAN relaxation (9 atoms, 275 k-points, 6 steps): 14 s on 16 vCPUs (AMD EPYC).", "r²SCAN single point with band energies (9 atoms, 288 k-points, bands at 228 k-points): 16 s on 16 vCPUs (AMD EPYC).", "r²SCAN single point with density of states (9 atoms, 144 k-points, 1,152-point k-mesh for the density of states): 9 s on 16 vCPUs (AMD EPYC).", "r²SCAN+SOC single point with density of states (9 atoms, 144 k-points, 1,152-point k-mesh for the density of states): 33 s on 16 vCPUs (AMD EPYC).", "Together these used 55 vCPU-minutes."]}}